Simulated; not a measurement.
{"formula": "CsRbAsP2", "space_group": "Fmmm", "property": "effective masses", "method": {"name": "r²SCAN+rVV10 without spin–orbit coupling or phonons, as the bare bands' conductivity masses, averaged over each edge's carriers at 300 K", "program": "The DFT code and BoltzTraP2 26.3.1", "known_error": "In our tests against HSE06 with spin–orbit coupling, r²SCAN's mean masses were 8% off for the electrons of 12 semiconductors and 13% off for the holes of nine, which were mostly too light."}, "notes": ["A carrier's mass is the harmonic mean over directions.", "The distance to the next band is the least at one k-point, among the states within 0.1 eV of the edge.", "Coordinates of k are in the reciprocal axes of the conventional cell."], "caution": "Some of these results are doubtful; see the notes after them.", "structure": {"cell": {"a": 9.679, "b": 9.931, "c": 13.972}, "sites": [["Cs", "8h", 0, 0.211, 0], ["Rb", "8f", 0.25, 0.25, 0.25], ["As", "8i", 0, 0, 0.3376], ["P", "16n", 0.2005, 0, 0.4233]], "relaxed_in": "r²SCAN+rVV10", "starting_structure": "a calculated one from the Open Quantum Materials Database"}, "values": {"electron_mass_mₑ": 0.56, "electron_masses_by_direction_mₑ": {"along c": 0.33, "along a": 0.73, "along b": 1.0}, "electron_density_of_states_mass_mₑ": 0.59, "effective_density_of_conduction_states_at_300_K_per_cm3": 1.1e+19, "conduction_bottom_at": "zone-boundary point k = (0, 1, 0)", "distance_to_the_next_conduction_band_eV": 0.34, "hole_mass_mₑ": 0.9, "hole_masses_by_direction_mₑ": {"along b": 0.51, "along a": 1.4, "along c": 1.5}, "hole_density_of_states_mass_mₑ": 0.97, "effective_density_of_valence_states_at_300_K_per_cm3": 2.4e+19, "valence_top_at": "zone-boundary point k = (0, 1, 0)", "distance_to_the_next_valence_band_eV": 0.9}, "ground_state": {"method": "r²SCAN+rVV10", "program": "dft", "energy_above_hull_meV_per_atom": 8, "magnetic_order": "none"}, "notes_on_the_results": {"notes": ["HSE06 puts the conduction bottom at zone-boundary point k = (1, 0, 0), so the electrons' masses may differ from these.", "The remaining notes are on the crystal's structure and ground state.", "At its size, the gap in r²SCAN+rVV10 is typically 20 to 40% too narrow, by our tests, and can be under half the real one."]}, "run_times": {"this_property": ["r²SCAN+rVV10 single point with band energies, 6 runs (10 atoms, 75 k-points): from 7 s (bands at 33 k-points) to 23 s (bands at 320 k-points) on 16 vCPUs, summing to 74 s.", "BoltzTraP2, band interpolation and Boltzmann transport (10 atoms, 3 bands, 585 irreducible k-points): 10 s on 4 vCPUs (AMD EPYC).", "Together these used 20 vCPU-minutes."]}}